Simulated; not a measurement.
{"formula": "SrLaY2Se4", "space_group": "P2/m", "property": "relaxed structure and formation energy", "method": {"name": "r²SCAN+rVV10", "program": "dft"}, "notes": ["A learned potential took the relaxation's first steps, and DFT finished it. No distortion of lower symmetry was looked for, except any that an order of spins or orbitals brings, so the crystal may be unstable against one.", "The hull is built from a list of measured and predicted phases of these elements, in the same method. Most of those were relaxed by a learned potential and then loosely by DFT, which in a few left the potential's cell as it was.", "In our tests the cohesive energies of 22 transition metals missed by 0.4 eV per atom on average, and a compound carries its elements' errors in proportion.", "The states at the Fermi level are averaged over about 0.1 eV.", "A label such as Y1 counts that element's sites, in the structure's order.", "Our list of phases has no other structure of this formula, so none was compared."], "values": {"formation_energy_eV_per_atom": -2.167, "energy_above_hull_meV_per_atom": 23, "cohesive_energy_eV_per_atom": 5.38, "band_gap_eV": 0.0, "states_at_fermi_level_per_eV_per_atom": 0.44, "unenhanced_sommerfeld_coefficient_mJ_per_K2_per_mol_of_atoms": 1.05, "density_g_per_cm3": 5.74, "volume_Å3_per_atom": 26.06, "magnetic_order": "none", "dimensions_of_bonding": 3, "is_polar": false, "nearest_neighbours_Å": {"Y–Se": 2.89, "Sr–Se": 3.03, "La–Se": 3.04}, "neighbours": {"Sr": "6 Se (2 at 3.03 and 4 at 3.04 Å) [SrSe₆ octahedron, angles 86 to 94°]", "La": "6 Se at 3.04 Å [LaSe₆ octahedron, angles 86 to 94°]", "Y1": "6 Se at 2.89 Å [YSe₆ octahedron]", "Y2": "6 Se (4 at 2.89 and 2 at 2.90 Å) [YSe₆ octahedron]", "Se1": "3 Y (2 at 2.89 and 1 at 2.90 Å), 1 Sr at 3.03 Å and 2 La at 3.04 Å", "Se2": "3 Y at 2.89 Å, 2 Sr at 3.04 Å and 1 La at 3.04 Å"}, "lowest_mixture_of_other_formulas": [{"formula": "LaY2Se3", "space_group": "P-3m1", "share_of_atoms": 0.75, "formation_energy_eV_per_atom": -2.124, "structure_is_from": "OQMD"}, {"formula": "SrSe", "space_group": "Fm-3m", "share_of_atoms": 0.25, "formation_energy_eV_per_atom": -2.388, "structure_is_from": "the Materials Project"}], "energy_above_that_mixture_meV_per_atom": 23}, "structure": {"cell": {"a": 7.26, "b": 4.163, "c": 7.299, "beta": 109.07}, "sites": [["Sr", "1a", 0, 0, 0], ["La", "1e", 0.5, 0.5, 0], ["Y", "1f", 0, 0.5, 0.5], ["Y", "1g", 0.5, 0, 0.5], ["Se", "2m", 0.2429, 0, 0.7317], ["Se", "2n", 0.2558, 0.5, 0.2683]], "relaxed_in": "r²SCAN+rVV10", "before_relaxation": {"source": "a calculated one from the Alexandria database", "space_group": "P2/m", "cell": {"a": 7.312, "b": 4.187, "c": 7.341, "beta": 109.03}, "sites": [["Sr", "1a", 0, 0, 0], ["La", "1e", 0.5, 0.5, 0], ["Y", "1f", 0, 0.5, 0.5], ["Y", "1g", 0.5, 0, 0.5], ["Se", "2m", 0.2437, 0, 0.7328], ["Se", "2n", 0.2563, 0.5, 0.2678]]}}, "notes_on_the_results": {"notes": ["Through its 6 Se, Sr shares edges with 2 Sr, 4 La and 6 Y, and corners with 6 Y. Through its 6 Se, La shares edges with 4 Sr, 2 La and 6 Y, and corners with 6 Y. Through its 6 Se, Y1 shares edges with 4 Sr, 2 La and 6 Y, and corners with 6 La. Through its 6 Se, Y2 shares edges with 2 Sr, 4 La and 6 Y, and corners with 6 Sr.", "The formation energy is relative to fcc Sr (ferromagnetic in r²SCAN+rVV10, unlike the real metal; the moments lower that metal by about 8 meV per Sr atom), double hcp La, hcp Y (ferromagnetic in r²SCAN+rVV10, unlike the real metal; the moments lower that metal by about 40 meV per Y atom) and trigonal Se.", "No lower state came from starting with parallel spins."], "on_the_method": {"known_error": "On compounds with a large volume per atom in our tests, it missed measured formation enthalpies by 0.06 eV per atom and volumes by 1.7% on average. Its competing phases and elements may have used any of our builds. Put on one zero, their energies agreed within 0.13 meV per atom in nine of ten, but about one magnetic run in fifty ended in another state."}}, "run_times": {"relaxation_and_ground_state": ["The learned potential PET-MAD, first guess at the structure, which DFT may not use (8 atoms): 12 s on 4 vCPUs (AMD EPYC).", "r²SCAN+rVV10 single point, 2 runs (8 atoms): 14 s (48 k-points, spin-polarised) and 14 s (144 k-points, light settings) on 4 vCPUs (AMD EPYC).", "r²SCAN+rVV10 single point, 3 runs (8 atoms): from 8 s (144 k-points, spin-polarised, light settings) to 12 s (420 k-points) on 16 vCPUs (AMD EPYC), summing to 29 s.", "r²SCAN+rVV10 relaxation (8 atoms, 200 k-points, 4 steps): 10 s on 16 vCPUs (AMD EPYC).", "r²SCAN+rVV10 single point with band energies (8 atoms, 240 k-points, bands at 299 k-points): 13 s on 16 vCPUs (AMD EPYC).", "Together these used 17 vCPU-minutes."]}}